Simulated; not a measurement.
{"formula": "Sc5CoGa2", "space_group": "Pbam", "property": "plasma frequency and Fermi velocity", "method": {"name": "r²SCAN", "program": "The DFT code and BoltzTraP2 26.3.1", "known_error": "In our tests on 28 metals, its plasma frequencies missed the measured ones by 13% in the median and were mostly too high, most of all in the magnets Fe and FeSn, at 1.7 and 2.6 times the measured."}, "notes": ["BoltzTraP2 interpolated the bands from 496 irreducible k-points. The sums over the Fermi surface are at 300 K, without spin–orbit coupling. The plasma frequency is Drude's, unscreened. All electrons are taken to have one mean free path λ, which isn't calculated. Correlations that make electrons heavier are left out.", "These are the figures of the magnetic order that is given, and can change much with that order.", "The remaining notes are on the crystal's structure and ground state.", "r²SCAN puts the magnetic metals Cr, Fe and Co too low in energy beside many of their compounds, so one that has been made can seem unstable, most of all where that element is among its competing phases.", "r²SCAN can give a metal moments that are too large, or that the real one lacks, and can choose the wrong order."], "caution": "The crystal's structure or ground state is in some doubt; see the notes after the results.", "values": {"plasma_frequency_eV": 1.45, "rms_fermi_velocity_1e5_m_per_s": 1.97, "resistivity_times_mean_free_path_1e-16_ohm_m2": 50.4, "lowest_plasma_frequency_eV": 1.31, "highest_plasma_frequency_eV": 1.64, "resistivity_times_mean_free_path_along_best_axis_1e-16_ohm_m2": 42.0, "resistivity_times_mean_free_path_along_worst_axis_1e-16_ohm_m2": 61.5}, "structure": {"cell": {"a": 6.08, "b": 11.428, "c": 4.486}, "sites": [["Sc", "2a", 0, 0, 0], ["Sc", "4g", 0.1218, 0.2814, 0], ["Sc", "4h", 0.1727, 0.5955, 0.5], ["Co", "2c", 0, 0.5, 0], ["Ga", "4h", 0.1302, 0.8498, 0.5]], "relaxed_in": "r²SCAN", "starting_structure": "a calculated one from the Alexandria database"}, "ground_state": {"method": "r²SCAN", "program": "dft", "energy_above_hull_meV_per_atom": 58, "magnetic_order": "antiferromagnetic", "kind_of_order_is_decided_in_this_method": false}, "notes_on_the_results": {"notes": ["The plasma frequency is 1.64 eV along b, 1.37 along c and 1.31 along a, with a root mean square of 1.45. On their own k-mesh, these sums have 0.40 states per eV and atom at the Fermi level.", "The resistivity times λ is 42.0 × 10⁻¹⁶ Ω m² along b, 51.5 along c and 61.5 along a, with a harmonic mean of 50.4.", "The remaining notes are on the crystal's structure and ground state.", "The magnetic order is undecided, since the lowest states are too close to rank with confidence."]}, "run_times": {"this_property": ["r²SCAN single point with band energies, 5 runs (16 atoms, 288 k-points, spin-polarised): from 30 s (bands at 72 k-points) to 1.7 min (bands at 496 k-points) on 16 vCPUs, summing to 6.1 min.", "BoltzTraP2, band interpolation and Boltzmann transport, 3 runs (16 atoms, 16 bands): from 4 s (188 irreducible k-points) to 5 s (496 irreducible k-points) on 4 vCPUs (AMD EPYC), summing to 14 s.", "Together these used 99 vCPU-minutes."]}}